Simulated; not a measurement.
{"formula": "SrAu2Al", "space_group": "Pnma", "property": "surface energy and work function", "of": {"face": "(1 0 1)", "termination": "Au, with Sr at 0.22 Å and Au at 1.74 Å beneath it as cut"}, "method": {"name": "r²SCAN on a slab", "program": "dft", "known_error": "In our r²SCAN tests, work functions were 0.2 eV too low on average and up to 0.7 (37 faces of 16 crystals), and five elements' mean surface energies within 21% of measurement; compounds' are untested."}, "notes": ["The surface stress is rough: in our test on one face of a metal, it went from 0.8 to 1.9 N/m with the mesh and the thickness.", "The cut isn't flat, but goes round some atoms.", "The cut breaks 20.2 Sr–Au (3.25 to 3.56 Å), 10.1 Sr–Al (3.52 to 3.68 Å) and 3.4 Au–Al (2.54 Å) bonds per nm², for the two new faces together.", "The slab is bare and stoichiometric. A learned potential (PET-OMat) chose its cut and starting positions, from which r²SCAN relaxed it. A reconstruction may have been missed, and no other thickness was tried.", "The values leave out spin–orbit coupling."], "caution": "The crystal's structure or ground state is in some doubt; see the notes after the results.", "values": {"surface_energy_J_per_m2": 0.94, "work_function_eV": 2.89, "tensile_surface_stress_averaged_over_directions_N_per_m": -0.2, "outer_atoms_move_out_from_slab_middle_A": {"Au": -0.17}}, "structure": {"cell": {"a": 7.587, "b": 4.506, "c": 10.782}, "sites": [["Sr", "4c", 0.1497, 0.25, 0.1332], ["Au", "4c", 0.1457, 0.25, 0.8029], ["Au", "4c", 0.2016, 0.25, 0.4306], ["Al", "4c", 0.4696, 0.25, 0.8972]], "relaxed_in": "r²SCAN", "starting_structure": "a guess, made by putting other elements into another crystal's structure, and relaxing or resizing it with learned potentials", "slab": {"atoms": 32, "thickness_A": 12.4, "surface_cell": {"a": 4.51, "b": 13.18, "gamma": 90.0}}}, "ground_state": {"method": "r²SCAN", "program": "dft", "energy_above_hull_meV_per_atom": 0, "magnetic_order": "none"}, "notes_on_the_results": {"notes": ["Another cut of this face gives 0.95 J/m².", "The remaining notes are on the crystal's structure and ground state.", "Learned potentials relaxed some other structures of this formula and put them higher, and DFT didn't calculate them, so one may still be lower."]}, "run_times": {"this_property": ["The learned potential PET-OMat, first guess at the structure, which DFT may not use (16 atoms): 11 s on 4 vCPUs (AMD EPYC).", "The learned potential PET-OMat, screening and relaxations of candidate slabs, 4 runs (at most 112 atoms): from 30 s (1 face) to 4.0 min (15 faces) on 16 vCPUs (AMD EPYC), summing to 6.4 min.", "r²SCAN relaxation in a fixed cell, 4 runs (cell with vacuum): from 24 s (32 atoms, 24 k-points, 4 steps) to 42 s (32 atoms, 32 k-points, 4 steps) on 16 vCPUs, summing to 2.1 min.", "r²SCAN single point, 7 runs: from 31 s to 2.2 min (both of those: 32 atoms, 60 k-points, cell with vacuum) on 16 vCPUs, summing to 7.5 min.", "Together these used 4.3 vCPU-hours.", "These runs were for 4 cuts of its faces together."]}}